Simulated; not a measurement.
{"formula": "VO(S2O7)(SO4)", "space_group": "P-1", "property": "surface energy and band edges", "of": {"face": "(0 1 0)", "termination": "O, with O at 0.30 Å and O at 0.46 Å beneath it as cut"}, "method": {"name": "r²SCAN+rVV10 on a slab, with HSE06 for the band edges that are marked so", "program": "dft", "known_error": "Magnets with a gap are untested, and on ten faces of other crystals ionisation energies were on average 0.8 eV too low in r²SCAN and 0.4 eV off in HSE06, and up to 1.7 and 1.1 too low."}, "notes": ["The slab was started in the crystal's magnetic order, and no other was tried at the face.", "Layers, chains or molecules can stay where the learned potential left them, with forces under the limit, so the outer atoms' moves are unsure.", "The cut breaks no bond between nearest neighbours.", "The slab's atoms weren't shaken in DFT, so any distortion that orders the orbitals at the face may have been missed. In our tests with a U on six faces whose ions have a choice of orbitals, shaking lowered two surface energies, by 12 and 23%.", "The slab is bare and stoichiometric. A learned potential (PET-OMat) chose its cut and starting positions, from which r²SCAN+rVV10 relaxed it, with its middle held. A reconstruction may have been missed.", "The remaining notes are on the crystal's structure and ground state.", "By the formula's charges, its anions' p bands have holes, which r²SCAN+rVV10 tends to spread too far. A real crystal would probably trap those, on single anions or between two, and so have a wider gap.", "r²SCAN+rVV10 can choose the wrong magnetic order, or give one to a crystal that really has none."], "caution": "The crystal's structure or ground state is in some doubt; see the notes after the results.", "values": {"surface_energy_J_per_m2": 0.12, "ionisation_energy_eV": 8.8, "electron_affinity_eV": 8.57, "ionisation_energy_hse06_eV": 9.07, "electron_affinity_hse06_eV": 8.26, "gap_at_face_eV": 0.23, "tensile_surface_stress_averaged_over_directions_N_per_m": -0.1, "outer_atoms_move_out_from_slab_middle_A": {"O": 0.05}}, "structure": {"cell": {"a": 5.075, "b": 8.559, "c": 9.418, "alpha": 83.07, "beta": 82.68, "gamma": 87.74}, "sites": [["V", "2i", 0.2384, 0.2739, 0.194], ["S", "2i", 0.1492, 0.2106, 0.7387], ["S", "2i", 0.2258, 0.6936, 0.0361], ["S", "2i", 0.305, 0.7132, 0.6111], ["O", "2i", 0.1091, 0.2058, 0.5924], ["O", "2i", -0.017, 0.244, 0.051], ["O", "2i", 0.0465, 0.6439, 0.6956], ["O", "2i", 0.1687, 0.7737, 0.1797], ["O", "2i", 0.2308, 0.5258, 0.0691], ["O", "2i", 0.2345, 0.1002, 0.2612], ["O", "2i", 0.2779, 0.3447, 0.7747], ["O", "2i", 0.2962, 0.8817, 0.5995], ["O", "2i", 0.2525, 0.0645, 0.8092], ["O", "2i", 0.362, 0.6386, 0.483], ["O", "2i", 0.4839, 0.7595, 0.9755], ["O", "2i", 0.4948, 0.3526, 0.2824]], "relaxed_in": "r²SCAN+rVV10", "starting_structure": "a calculated one from the Alexandria database", "slab": {"atoms": 96, "thickness_A": 25.5, "surface_cell": {"a": 5.08, "b": 9.42, "gamma": 97.3}}}, "ground_state": {"method": "r²SCAN+rVV10", "program": "dft", "energy_above_hull_meV_per_atom": 50, "magnetic_order": "ferromagnetic", "kind_of_order_is_decided_in_this_method": false}, "notes_on_the_results": {"notes": ["Another cut of this face gives 0.22 J/m².", "The remaining notes are on the crystal's structure and ground state.", "The crystal's relaxation moved far from the starting structure.", "The magnetic order is undecided, since the lowest states are too close to rank with confidence.", "The gap depends on the order: in r²SCAN+rVV10 and on the same k-points, another state, with opposed spins and no net moment, has a gap that is 0.06 eV wider."]}, "run_times": {"this_property": ["The learned potential PET-OMat, first guess at the structure, which DFT may not use (32 atoms): 21 s on 4 vCPUs (AMD EPYC).", "The learned potential PET-OMat, screening and relaxations of candidate slabs, 4 runs: from 2.0 min (at most 96 atoms, 1 face) to 14 min (at most 96 atoms, 12 faces) on 16 vCPUs (AMD EPYC), summing to 29 min.", "r²SCAN+rVV10 relaxation in a fixed cell, 9 runs (spin-polarised, cell with vacuum): from 88 s (64 atoms, 15 k-points, 9 steps) to 8.5 min (96 atoms, 24 k-points, 16 steps) on 16 vCPUs, summing to 37 min.", "r²SCAN+rVV10 single point, 15 runs (spin-polarised): from 19 s (32 atoms, 72 k-points) to 4.5 min (32 atoms, 605 k-points) on 16 vCPUs, summing to 21 min.", "r²SCAN+rVV10 single point with band energies, 6 runs (spin-polarised): from 7 s (32 atoms, 20 k-points, bands at 1 k-point) to 10 min (96 atoms, 24 k-points, bands at 29 k-points, cell with vacuum) on 16 vCPUs, summing to 21 min.", "HSE06 single point with band energies, 2 runs (32 atoms, 20 k-points, spin-polarised): 52 s (bands at 4 k-points) and 71 s (bands at 14 k-points) on 16 vCPUs (AMD EPYC).", "PBEsol+U single point (32 atoms, 8 k-points, spin-polarised): 13 s on 4 vCPUs (AMD EPYC).", "HSE06 single point, 5 runs (spin-polarised): from 43 s (32 atoms, 20 k-points) to 8.0 min (64 atoms, 8 k-points, cell with vacuum) on 16 vCPUs (AMD EPYC), summing to 21 min.", "Together these used 35 vCPU-hours.", "These runs were for 4 cuts of its faces together."]}}